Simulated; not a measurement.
{"formula": "LaBr2Cl", "space_group": "P2_1/m", "property": "effective masses", "method": {"name": "r²SCAN+rVV10 without spin–orbit coupling or phonons, as the bare bands' conductivity masses, averaged over each edge's carriers at 300 K", "program": "The DFT code and BoltzTraP2 26.3.1"}, "notes": ["A carrier's mass is the harmonic mean over directions.", "The distance to the next band is the least at one k-point, among the states within 0.1 eV of the edge.", "A density-of-states mass gives the effective density of states at 300 K, and can lie under the conductivity mass where a band isn't parabolic.", "Values are capped at 50 mₑ. A heavier mass is only rough, and the interpolation's noise can make it far too light.", "Coordinates of k are in the reciprocal axes of the conventional cell.", "The remaining notes are on the crystal's structure and ground state.", "The gap of a halide in r²SCAN+rVV10 is typically 25 to 35% too narrow, by our tests."], "caution": "Some of these results are doubtful; see the notes after them.", "values": {"electron_mass_mₑ": 39, "electron_masses_by_direction_mₑ": {"at 12° from the normal to the ab plane": 29, "at 12° from a": 37, "along b": "over 50"}, "electron_density_of_states_mass_mₑ": 27, "effective_density_of_conduction_states_at_300_K_per_cm3": 3.6e+21, "conduction_bottom_at": "Γ", "distance_to_the_next_conduction_band_eV": 0.0, "hole_mass_mₑ": 1.8, "hole_masses_by_direction_mₑ": {"along [101]": 1.2, "along b": 1.5, "at 2° from [10−1]": 7.8}, "hole_density_of_states_mass_mₑ": 2.6, "effective_density_of_valence_states_at_300_K_per_cm3": 1.1e+20, "valence_top_at": "zone-boundary point k = (0.5, 0, −0.5)", "distance_to_the_next_valence_band_eV": 0.06}, "structure": {"cell": {"a": 7.571, "b": 4.458, "c": 7.746, "beta": 116.61}, "sites": [["La", "2e", 0.1643, 0.25, 0.3326], ["Br", "2e", 0.1259, 0.25, 0.9106], ["Br", "2e", 0.5724, 0.25, 0.7071], ["Cl", "2e", 0.8167, 0.25, 0.4116]], "relaxed_in": "r²SCAN+rVV10", "starting_structure": "a calculated one from the Open Quantum Materials Database"}, "ground_state": {"method": "r²SCAN+rVV10", "program": "dft", "energy_above_hull_meV_per_atom": 0, "magnetic_order": "none"}, "notes_on_the_results": {"notes": ["Electrons, whose edge lies at Γ: 29.3 mₑ at 12° from the normal to the ab plane, 37.0 at 12° from a and 60 along b, with a harmonic mean of 38.6. Their density-of-states mass, with all bands and valleys, is 27.4 mₑ. At the edge's own wavevector, the next band lies 0.08 eV higher. Among the states within 0.1 eV of the edge, that vertical distance falls to zero.", "With spin–orbit coupling the conduction bottom is at a point near k = (0, 0.42, 0), so the electrons' masses may differ from these.", "With spin–orbit coupling the valence top is at Γ, so the holes' masses may differ from these."], "on_the_method": {"known_error": "We have no test on bands as narrow as its electrons', whose masses depend strongly on the functional, and whose real carriers often hop as small polarons, while in our tests the holes' masses of nine semiconductors were 13% off HSE06's."}}, "run_times": {"this_property": ["r²SCAN+rVV10 single point with band energies, 5 runs (8 atoms, 45 k-points): from 7 s (bands at 72 k-points) to 14 s (bands at 320 k-points) on 16 vCPUs (AMD EPYC), summing to 51 s.", "r²SCAN+rVV10 single point with band energies (8 atoms, 45 k-points, bands at 43 k-points): 7 s on 4 vCPUs (AMD EPYC).", "BoltzTraP2, band interpolation and Boltzmann transport (8 atoms, 16 bands, 638 irreducible k-points): 38 s on 4 vCPUs (Intel Xeon).", "Together these used 17 vCPU-minutes."]}}